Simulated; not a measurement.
{"material": "amorphous Ti₆₆Hf₁₉Y₁₅ oxide", "family": "amorphous high-κ oxides", "design": {"base": "Ti", "second": "Hf", "second_percent": 19, "third": "Y", "third_percent": 15, "fourth": null, "fourth_percent": 0, "nitrogen": 0}, "nominal_atomic_percent": {"Hf": 6.5, "O": 65.81, "Ti": 22.56, "Y": 5.13}, "method": "One cell of this glass, which learned potentials quenched from the melt and DFT then relaxed. One cell's values scatter about the glass's. Springs kept the hot anions from pairing. So fast a quench leaves more disorder than a real glass has, and the composition may really crystallise or unmix. VASP then calculated the cells in r²SCAN+rVV10 at one k-point, without spin. A cell counts as relaxed if no force is over 0.15 eV/Å. A learned potential proposes how the ions follow a strain or a field, and directions in which it slides are pinned. That can leave one cell's modulus a fifth too high. The moduli are Voigt's averages, an upper bound. Neighbours are counted within 1.32 times the cation's usual distance to its three nearest anions, and their means are over the cations. The mean bond length averages each kind of bond's median. The formation energy is from the elements' crystals and molecules, whose runs had their own cutoff and k-meshes, with no correction. The electrons' responses are plain r²SCAN's. The spectrum is of independent electrons on a finer mesh, with the empty bands raised by HSE06's shift. Tauc's line is fitted where α is 30,000 to 200,000 per cm, and no gap is given where it ends well below the cells' lowest transitions. The index is at 633 nm, from ε∞ in a finite field, with that spectrum's dispersion.", "check_against_measurements": {"summary": "Against measurements on dense films and bulk glasses of oxides and oxynitrides, this method's mean error, and its root-mean-square error in a change, were: density 1% low and 5% (45 cases); Young's modulus 18% low and 21% (29 cases); index 1% high and 3% (34 cases); dielectric constant κ 3% low and 37% (76 cases); Tauc gap 13% low and 23% (31 cases, and 1 with no value). Over amorphous materials of all sorts, they were 1% high and 2% for 50 bond lengths, and 1% high and 13% for 53 coordination numbers. No formation energy or thermal conductivity was compared.", "properties": {"density": {"bar": "met", "least_change_taken_as_resolved": "12%"}, "Young's modulus": {"bar": "missed, with an error in a change of 21% (23% among films), against a bar of 11% and 64% for predicting no change", "least_change_taken_as_resolved": "26%"}, "refractive index": {"bar": "missed, with an error in a change of 4.1% among films, against a bar of 3.5% and 19% for predicting no change", "least_change_taken_as_resolved": "7%"}, "dielectric constant κ": {"bar": "missed, with an error in a change of 37% (45% among films), against a bar of 15% and 90% for predicting no change", "least_change_taken_as_resolved": "57%"}, "Tauc gap": {"bar": "missed, with an error in a change of 23%, against a bar of 9% and 39% for predicting no change", "least_change_taken_as_resolved": "26%"}, "mean bond length": {"bar": "missed, with an error in a change of 2.7% among films, against a bar of 2% and 22% for predicting no change", "least_change_taken_as_resolved": "4%"}, "mean coordination number": {"bar": "missed, with an error in a change of 13% (15% among films), against a bar of 10% and 69% for predicting no change", "least_change_taken_as_resolved": "17%"}}}, "atoms_in_the_cell": {"Hf": 7, "O": 66, "Ti": 23, "Y": 4}, "density_g_per_cm3": 5.45, "youngs_modulus_gpa": 136.957, "mean_coordination": 6.176, "mean_bond_length_angstrom": 2.055, "formation_energy_ev_per_atom": -3.479, "static_dielectric_constant": 29.551, "refractive_index": 2.32, "tauc_gap_ev": 4.159, "bulk_modulus_gpa": 128.509, "shear_modulus_gpa": 51.784, "electronic_dielectric_constant": 5.105, "hse06_gap_between_levels_at_gamma_ev": 3.91, "failures": [], "structure_from_the_learned_potential": {"cubic_cell_side_angstrom": 10.472, "positions_angstrom": {"Hf": [[7.783, 3.509, 0.39], [3.982, 10.261, 3.558], [4.916, 4.671, 3.913], [2.063, 3.836, 5.429], [2.83, 4.089, 8.851], [0.511, 0.961, 4.59], [8.135, 10.271, 2.681]], "O": [[5.246, 6.935, 0.894], [7.109, 8.702, 1.776], [10.22, 9.607, 4.673], [3.931, 8.847, 9.944], [2.338, 7.61, 3.777], [4.672, 0.306, 7.892], [7.693, 1.977, 2.056], [5.842, 4.715, 5.765], [0.685, 5.2, 5.474], [5.602, 2.776, 3.625], [6.845, 8.8, 9.652], [10.268, 1.814, 9.146], [6.647, 9.008, 6.492], [4.74, 0.747, 5.413], [10.04, 6.212, 7.722], [8.798, 0.075, 0.464], [9.594, 6.725, 0.734], [8.432, 5.874, 5.17], [3.919, 1.301, 2.029], [3.722, 8.23, 7.148], [2.09, 1.569, 5.921], [9.683, 8.978, 2.187], [9.043, 3.614, 7.126], [1.959, 10.329, 3.642], [3.412, 3.367, 0.209], [6.888, 5.336, 0.118], [5.846, 0.435, 0.378], [1.268, 3.561, 7.446], [3.372, 5.56, 4.991], [7.991, 3.216, 4.461], [4.999, 4.152, 8.968], [8.135, 0.089, 7.942], [1.329, 8.057, 1.515], [4.025, 4.918, 2.044], [10.211, 7.094, 3.831], [4.252, 8.727, 4.895], [7.579, 2.136, 9.355], [4.191, 9.06, 2.012], [5.461, 6.814, 8.536], [6.179, 5.94, 3.297], [9.043, 4.665, 9.672], [6.874, 2.222, 6.562], [6.085, 0.335, 3.244], [8.119, 0.628, 4.691], [9.623, 8.441, 9.264], [7.863, 8.645, 4.144], [3.811, 3.37, 6.73], [9.318, 8.2, 6.626], [9.777, 3.034, 0.979], [1.609, 1.961, 1.17], [1.309, 7.669, 6.19], [9.935, 1.094, 2.702], [1.033, 4.683, 9.715], [10.016, 1.314, 6.473], [5.827, 3.305, 0.957], [7.238, 5.322, 7.633], [1.011, 10.207, 0.142], [1.136, 10.053, 7.796], [0.292, 2.982, 4.157], [3.334, 5.727, 7.6], [1.682, 7.64, 9.002], [3.378, 5.89, 10.139], [2.981, 3.299, 3.718], [1.357, 4.856, 1.847], [2.691, 1.796, 8.594], [8.808, 4.682, 2.222]], "Ti": [[8.305, 9.37, 5.685], [0.881, 1.376, 7.764], [10.263, 4.541, 8.235], [0.459, 8.353, 7.903], [10.392, 8.656, 0.496], [2.58, 3.459, 1.872], [0.026, 1.291, 0.624], [2.983, 7.329, 5.526], [4.975, 9.491, 6.554], [0.746, 8.557, 3.372], [9.224, 3.016, 3.058], [3.744, 1.595, 6.904], [5.041, 4.996, 0.312], [8.355, 1.877, 7.644], [3.544, 7.379, 8.88], [5.708, 1.707, 1.872], [7.44, 0.046, 9.688], [10.127, 6.611, 5.627], [10.334, 5.045, 0.759], [5.614, 8.659, 0.724], [7.692, 4.495, 6.023], [5.287, 5.289, 7.573], [6.643, 1.76, 4.775]], "Y": [[3.155, 6.983, 1.768], [3.226, 0.49, 10.424], [7.916, 6.793, 9.118], [8.071, 6.809, 2.835]]}}, "structure_relaxed_by_dft": {"cubic_cell_side_angstrom": 10.466, "positions_angstrom": {"Hf": [[7.793, 3.519, 0.394], [3.982, 10.271, 3.549], [4.904, 4.664, 3.928], [2.033, 3.833, 5.424], [2.834, 4.064, 8.841], [0.509, 0.962, 4.594], [8.133, 10.257, 2.669]], "O": [[5.237, 6.93, 0.89], [7.106, 8.69, 1.765], [10.204, 9.604, 4.653], [3.935, 8.847, 9.926], [2.333, 7.612, 3.791], [4.67, 0.303, 7.872], [7.688, 1.994, 2.067], [5.836, 4.678, 5.766], [0.67, 5.213, 5.521], [5.614, 2.78, 3.617], [6.835, 8.796, 9.649], [10.265, 1.783, 9.148], [6.64, 9.006, 6.468], [4.749, 0.762, 5.394], [10.014, 6.241, 7.732], [8.746, 0.13, 0.48], [9.612, 6.707, 0.716], [8.41, 5.865, 5.162], [3.922, 1.328, 2.035], [3.722, 8.207, 7.148], [2.094, 1.563, 5.914], [9.707, 8.983, 2.151], [9.04, 3.616, 7.118], [1.951, 10.325, 3.636], [3.404, 3.344, 0.2], [6.898, 5.345, 0.131], [5.826, 0.438, 0.369], [1.257, 3.543, 7.441], [3.356, 5.554, 4.988], [7.999, 3.218, 4.45], [4.998, 4.153, 8.958], [8.113, 0.094, 7.934], [1.367, 8.019, 1.52], [4.045, 4.88, 2.038], [10.201, 7.094, 3.83], [4.225, 8.746, 4.897], [7.58, 2.153, 9.34], [4.183, 9.059, 2.008], [5.452, 6.805, 8.549], [6.155, 5.957, 3.316], [9.047, 4.655, 9.656], [6.879, 2.235, 6.551], [6.083, 0.336, 3.229], [8.112, 0.634, 4.678], [9.614, 8.471, 9.258], [7.866, 8.642, 4.126], [3.793, 3.377, 6.73], [9.312, 8.215, 6.614], [9.794, 3.031, 0.973], [1.607, 1.948, 1.18], [1.296, 7.676, 6.197], [9.922, 1.102, 2.709], [1.038, 4.688, 9.688], [10.006, 1.314, 6.472], [5.831, 3.295, 0.926], [7.227, 5.326, 7.627], [1.013, 10.194, 0.156], [1.152, 10.047, 7.786], [0.316, 2.989, 4.165], [3.32, 5.725, 7.606], [1.659, 7.645, 9.035], [3.379, 5.874, 10.143], [2.993, 3.291, 3.73], [1.378, 4.832, 1.844], [2.697, 1.801, 8.588], [8.796, 4.675, 2.195]], "Ti": [[8.3, 9.378, 5.665], [0.885, 1.376, 7.767], [10.259, 4.56, 8.213], [0.456, 8.357, 7.904], [10.435, 8.588, 0.487], [2.603, 3.415, 1.88], [0.015, 1.264, 0.64], [2.962, 7.324, 5.546], [4.962, 9.475, 6.544], [0.75, 8.558, 3.366], [9.22, 3.022, 3.061], [3.74, 1.599, 6.894], [5.044, 5.002, 0.301], [8.352, 1.878, 7.644], [3.529, 7.363, 8.897], [5.719, 1.716, 1.849], [7.418, 0.051, 9.675], [10.084, 6.617, 5.619], [10.361, 5.016, 0.753], [5.603, 8.653, 0.72], [7.684, 4.473, 6.023], [5.286, 5.29, 7.564], [6.616, 1.744, 4.77]], "Y": [[3.177, 6.95, 1.82], [3.232, 0.497, 10.417], [7.92, 6.79, 9.123], [8.044, 6.798, 2.825]]}}, "run_times": ["melt and quench on the learned potential PET-MAD-S 1.6 (with VASP's single points, to correct its pressure), 6 runs (97 to 102 atoms): 5,842 to 8,976 s each on 4 vCPUs (AMD EPYC).", "r²SCAN+rVV10 relaxation in VASP, 6 runs (97 to 102 atoms): 380 to 4,246 s each on 16 vCPUs (AMD EPYC).", "r²SCAN response to a field in VASP, 4 runs (97 to 102 atoms): 940 to 2,120 s each on 16 vCPUs (AMD EPYC, Intel Xeon).", "r²SCAN+rVV10 force constants in VASP, 4 runs (97 to 102 atoms): 655 to 910 s each on 16 vCPUs (AMD EPYC, Intel Xeon).", "r²SCAN+rVV10 elastic constants in VASP, 6 runs (97 to 102 atoms): 906 to 2,008 s each on 16 vCPUs (AMD EPYC, Intel Xeon).", "HSE06 levels in VASP, 4 runs (97 to 102 atoms): 213 to 543 s each on 16 vCPUs (AMD EPYC, Intel Xeon).", "r²SCAN optical spectrum in VASP, 4 runs (97 to 102 atoms): 655 to 1,086 s each on 16 vCPUs (AMD EPYC)."]}